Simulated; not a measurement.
{"formula": "CaCu2O4", "space_group": "I4_1/amd", "property": "electric field gradients and quadrupole couplings", "method": {"name": "r²SCAN", "program": "dft", "known_error": "In our tests on 74 crystals, 83 quadrupole couplings of various elements lay typically 10% from the measured ones, and within 25% four times in five, though small ones can be far off."}, "notes": ["The gradients are for atoms at rest. Vzz is the tensor's principal value of largest size. A coupling is the size of eQVzz/h, for the isotope's tabulated quadrupole moment Q (Stone, IAEA, INDC(NDS)-0833, 2021).", "The remaining notes are on the crystal's structure and ground state.", "In our tests on oxides and fluorides of Cu or Ag that is beyond divalent, the gap in r²SCAN was typically 45 to 65% narrower than HSE06's, which may itself be too wide."], "values": {"sites": {"Ca": {"Vzz_1e21_V_per_m2": -6.06, "asymmetry": 0.0, "isotope": "43Ca", "quadrupole_coupling_size_MHz": 5.98, "highest_NQR_line_MHz": 1.28}, "Cu": {"Vzz_1e21_V_per_m2": -14.7, "asymmetry": 0.2, "Vzz_axis": "along c", "isotope": "63Cu", "quadrupole_coupling_size_MHz": 78.3, "highest_NQR_line_MHz": 39.4}, "O": {"Vzz_1e21_V_per_m2": -11.4, "asymmetry": 0.16, "isotope": "17O", "quadrupole_coupling_size_MHz": 7.05, "highest_NQR_line_MHz": 2.11}}}, "structure": {"origin_choice": 2, "cell": {"a": 5.434, "c": 12.367}, "sites": [["Ca", "4a", 0, 0.75, 0.125], ["Cu", "8d", 0, 0, 0.5], ["O", "16h", 0, 0.0276, 0.2599]], "relaxed_in": "r²SCAN", "starting_structure": "a calculated one from the Materials Project"}, "ground_state": {"method": "r²SCAN", "program": "dft", "energy_above_hull_meV_per_atom": 138, "magnetic_order": "none"}, "notes_on_the_results": {"notes": ["By Löwdin's projections, Cu's d orbitals hold 9.13 electrons, and dxy + dx²−y² − (dxz + dyz)/2 − dz² is −0.73, with z along the axis of Vzz. These counts move charge from anions to cations, so they compare only between sites with like neighbours, and to about 0.03 electron. A positive imbalance makes Vzz more positive, but uneven p orbitals, which aren't counted, often outweigh it.", "The remaining notes are on the crystal's structure and ground state.", "The crystal lies 138 meV per atom above another structure of this formula, one from the Materials Project in space group I4_1/a."]}, "run_times": {"this_property": ["r²SCAN single point with electric field gradients (14 atoms, 200 k-points): 8 s on 4 vCPUs (AMD EPYC).", "r²SCAN single point (14 atoms, 200 k-points): 11 s on 4 vCPUs (AMD EPYC).", "Together these used 76 vCPU-seconds."]}}